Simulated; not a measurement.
{"formula": "NaCu(SO4)2", "space_group": "C2/m", "property": "orbital make-up of the electronic states", "method": {"name": "r²SCAN, with Löwdin's projections of the states", "program": "our DFT code", "known_error": "In our tests on 61 crystals, our DFT code and VASP agreed within 0.05 eV on a centre and 1 point on a share nine times in ten, but another choice of orbitals often changes a share by 10 to 60% of itself, and typically moves a centre by 0.1 eV, or by 0.3 for an early metal's d and 0.7 for a metal's p."}, "notes": ["Our DFT code projects the states on free atoms' orbitals, made orthogonal by Löwdin's method, and our own script averages over energy, so counts and shares are approximate.", "A shell's centre is the mean energy of the middle 80% of its filled states, over all its element's atoms, and its marks are the means around their 10% and 90% points. Its count includes its share of the bonds, so a formally empty shell has one too.", "What a shell has below the lowest energy that is counted, as in the 2s bands of N, O and F, is left out, so its count can be short.", "Energies are from the valence-band top, and states are counted down to −12 eV. A shell may have gaps between its marks, so its centre is a mean and needn't be a level. Weight in a distant band can pull a mark far out, and the centre too.", "The shares of the highest filled and the lowest empty state are means over any states that are degenerate with them. Those within 0.3 eV can differ, since a flatter band nearby can outweigh that state.", "The rest of the states lies in shells that aren't named, such as most elements' outer s, or in no orbital, as between the atoms. Most metals' empty p shells aren't projected on, so their neighbours' counts and shares take in part of that weight.", "The remaining notes are on the crystal's structure and ground state.", "r²SCAN can choose the wrong magnetic order, or give one to a crystal that really has none."], "caution": "The crystal's structure or ground state is in some doubt; see the notes after the results.", "structure": {"cell": {"a": 7.851, "b": 5.158, "c": 7.026, "beta": 92.77}, "sites": [["Na", "2a", 0, 0, 0], ["Cu", "2c", 0, 0, 0.5], ["S", "4i", 0.3647, 0, 0.7164], ["O", "4i", 0.246, 0, 0.5469], ["O", "4i", 0.2857, 0, 0.8977], ["O", "8j", 0.0238, 0.2644, 0.294]], "relaxed_in": "r²SCAN", "starting_structure": "a calculated one, made by putting other elements into a structure from the Materials Project or the Crystallography Open Database and relaxing it with the learned potential PET-OMat"}, "values": {"filled_shells": {"Cu 3d": {"electrons_per_atom": 8.9, "centre_eV": -3.46, "lower_mark_eV": -5.9, "upper_mark_eV": -1.6}, "S 3p": {"electrons_per_atom": 1.2, "centre_eV": -6.2, "lower_mark_eV": -7.5, "upper_mark_eV": -3.1}, "O 2p": {"electrons_per_atom": 4.9, "centre_eV": -3.05, "lower_mark_eV": -7.3, "upper_mark_eV": -0.5}}, "shares_within_0.3_eV_of_the_valence_band_top_percent": {"O 2p": 95, "Cu 3d": 4, "the rest": 1}, "shares_within_0.3_eV_of_the_conduction_band_bottom_percent": {"Cu 3d": 48, "O 2p": 47, "S 3p": 1, "the rest": 5}, "shares_of_the_highest_filled_state_percent": {"O 2p": 98, "Cu 3d": 1, "the rest": 1}, "shares_of_the_lowest_empty_state_percent": {"Cu 3d": 56, "O 2p": 37, "S 3p": 1, "the rest": 6}}, "ground_state": {"method": "r²SCAN", "program": "our DFT code", "energy_above_hull_meV_per_atom": 27, "magnetic_order": "antiferromagnetic"}, "notes_on_the_results": {"notes": ["The remaining notes are on the crystal's structure and ground state.", "Without a U, the gap in r²SCAN of a compound with moments on an open d shell can be several times too narrow."]}, "run_times": {"this_property": ["Our DFT code, r²SCAN single point with density of states (24 atoms, 112 k-points, 832-point k-mesh for the density of states, spin-polarised): 2.7 min on 16 vCPUs (Intel Xeon)."]}}